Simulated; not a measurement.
{"formula": "CdS", "space_group": "P6_3mc", "property": "lattice thermal conductivity", "of": {"temperature_K": 300}, "method": {"name": "the phonons' Boltzmann equation with three-phonon, four-phonon and isotope scattering, and wave-like tunnelling between branches, on forces from r²SCAN+rVV10", "program": "The DFT code, phono3py 4.13 and FourPhonon 1.3, with our own scripts for the force constants", "known_error": "In our test of r²SCAN near 300 K on 44 crystals that are bonded in three dimensions, it lay typically 13% above single crystals' measured values and 50% above polycrystals', and one in ten was off by a factor of 2."}, "notes": ["The conductivity is a mean over directions, for the perfect lattice as it is at 0 K, whether or not that survives to this temperature.", "The force constants were fitted to the forces in 108 randomly displaced supercells, with Born charges found by perturbation theory with r²SCAN.", "The strongest bonds set the cubic forces' share, which says little of a loosely held atom.", "The carriers' medians are weighted by the heat that each mode carries, and that of the free path needn't be the product of the other two. These medians follow whichever modes still carry the heat, so more scattering can raise them.", "Branches are counted from the lowest at each wavevector.", "The phonons' mesh has 1,445 wavevectors, and a listed mode's share of the heat is that of all its equivalent wavevectors together. The modes nearest Γ also stand for the longer waves that the mesh misses, so their shares, and those of the lowest frequencies, depend on the mesh. The four-phonon rates are sampled at random, so the lifetime and share of a mode that is scattered mostly that way can be far off.", "Tunnelling between branches is in the conductivity, and is left out of the shares of the heat and of the medians. Tunnelling isn't calculated again for any figure in grains, with one isotope or without four-phonon scattering.", "The grains' walls are taken to scatter every phonon.", "Wavevectors q are in the reciprocal axes of the conventional cell.", "The remaining notes are on the crystal's structure and ground state.", "A crystal with this formula and space group has been made, but this one began from another, predicted structure, and needn't have the same arrangement of atoms.", "The gap in r²SCAN+rVV10 is typically 20 to 30% too narrow, by our tests."], "structure": {"cell": {"a": 4.141, "c": 13.489}, "sites": [["Cd", "2a", 0, 0, 0], ["Cd", "2b", "1/3", "2/3", 0.2502], ["S", "2a", 0, 0, 0.188], ["S", "2b", "1/3", "2/3", 0.4382]], "relaxed_in": "r²SCAN+rVV10", "starting_structure": "a calculated one from the Alexandria database"}, "values": {"conductivity_W_per_m_K": 9.2, "conductivity_by_axis_W_per_m_K": {"a": 9.2, "b": 9.2, "c": 9.4}, "isotopically_pure_conductivity_W_per_m_K": 9.6, "conductivity_in_100_nm_grains_W_per_m_K": 4.7, "lattice_thermal_diffusivity_mm2_per_s": 6.0, "isochoric_heat_capacity_MJ_per_m3_K": 1.53, "heat_carriers": {"median_free_path_nm": 100, "median_speed_km_per_s": 1.7, "median_lifetime_ps": 57, "percent_of_heat_capacity_that_carries_half_the_heat": 1.6}, "frequency_below_which_heat_is_carried_cm-1": {"50%": 37, "90%": 74}, "percent_of_heat_by_frequency_cm-1": {"0 to 20": 15, "20 to 40": 38, "40 to 60": 28, "60 to 80": 11, "80 to 100": 2, "100 to 120": 2, "over 120": 5}, "percent_of_heat_by_branch": {"1": 15, "2": 19, "3": 22, "4": 7, "5": 4, "6": 4, "7 to 24": 30}, "modes_that_carry_the_most_heat": [{"branch": 3, "at": "q = (1/17, 0, 1/5)", "equivalent_wavevectors": 12, "frequency_cm-1": 30, "speed_km_per_s": 4.0, "lifetime_ps": 130, "percent_of_heat": 6.0}, {"branch": 3, "at": "q = (1/17, 0, 0)", "equivalent_wavevectors": 6, "frequency_cm-1": 23, "speed_km_per_s": 4.2, "lifetime_ps": 200, "percent_of_heat": 6.0}, {"branch": 3, "at": "q = (0, 0, 1/5)", "equivalent_wavevectors": 2, "frequency_cm-1": 22, "speed_km_per_s": 4.5, "lifetime_ps": 290, "percent_of_heat": 3.3}, {"branch": 2, "at": "q = (1/17, 0, 1/5)", "equivalent_wavevectors": 12, "frequency_cm-1": 14, "speed_km_per_s": 2.6, "lifetime_ps": 140, "percent_of_heat": 2.8}, {"branch": 9, "at": "q = (1/17, 0, 2/5)", "equivalent_wavevectors": 12, "frequency_cm-1": 45, "speed_km_per_s": 4.0, "lifetime_ps": 61, "percent_of_heat": 2.2}, {"branch": 1, "at": "q = (1/17, 0, 1/5)", "equivalent_wavevectors": 12, "frequency_cm-1": 13, "speed_km_per_s": 1.7, "lifetime_ps": 220, "percent_of_heat": 1.8}, {"branch": 2, "at": "q = (1/17, 0, 0)", "equivalent_wavevectors": 6, "frequency_cm-1": 10, "speed_km_per_s": 1.7, "lifetime_ps": 260, "percent_of_heat": 1.4}, {"branch": 1, "at": "q = (1/17, 0, 0)", "equivalent_wavevectors": 6, "frequency_cm-1": 9, "speed_km_per_s": 1.7, "lifetime_ps": 270, "percent_of_heat": 1.3}], "heat_capacity_weighted_anharmonic_linewidth_percent_of_frequency": 0.91, "cubic_forces_at_classical_thermal_displacements_percent_of_harmonic": 24, "four_phonon_percent_of_heat_carrying_phonons_scattering": 35, "tunnelling_percent_of_conductivity": 1}, "measured": ["Measured on CdS (hexagonal, P63mc): thermal conductivity 15.9 W/(m K) (single crystal, 298 K).", "Measured on CdS (greenockite, P63mc): thermal conductivity 14 W/(m K) (in the basal plane).", "Measured on CdS (greenockite, P63mc): thermal conductivity 16 W/(m K) (along c).", "Measured on CdS (phase not stated): thermal conductivity 0.16 W/(cm K) (300 K, lattice part).", "Measured on CdS (wurtzite, P63mc): thermal conductivity 0.16 W/(cm K) (298 K)."], "ground_state": {"method": "r²SCAN+rVV10", "program": "dft", "energy_above_hull_meV_per_atom": 0, "magnetic_order": "none"}, "notes_on_the_results": {"notes": ["The conductivity would be 69% higher without four-phonon scattering, and 2% lower in the relaxation-time approximation.", "Our own correction for the longest sound waves, which phono3py's mesh samples poorly, gives 10% of the conductivity.", "A separate calculation of its harmonic spectrum, by frozen waves, found no imaginary mode at its own wavevectors."]}, "run_times": {"this_property": ["Drawing of randomly displaced supercells: 1 s on 4 vCPUs (AMD EPYC).", "r²SCAN+rVV10 single point, 112 runs: from 8 s (24 atoms, 16 k-points) to 31 s (40 atoms, 24 k-points) on 16 vCPUs, summing to 23 min.", "r²SCAN DFPT permittivity and Born charges with their ground state (8 atoms, 98 k-points, 300-point k-mesh for the density and further k-points of its own for the field's response): 57 s on 4 vCPUs (AMD EPYC).", "phono3py and FourPhonon, phonon Boltzmann transport with three-phonon scattering and randomly sampled four-phonon processes, after a fit of force constants to given forces (8 atoms, 1,445 three-phonon q-points): 4.4 min on 16 vCPUs (Intel Xeon).", "Together these used 7.3 vCPU-hours."]}}